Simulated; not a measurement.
{"formula": "CuSc2B4O10", "space_group": "P2_1/c", "property": "magnetic ordering temperature, exchange couplings and magnons", "method": {"name": "r²SCAN+U (U = 3 eV on Cu) fit to collinear orders' energies, with a classical Monte Carlo", "program": "The DFT code and UppASD 6.0.2", "known_error": "Our tests had too few crystals with such spins to give its error."}, "notes": ["These values belong to the calculated collinear order, which may well not be the real one, and another order would have others.", "The couplings are from the energies of collinear orders, with the relaxed crystal held. 13 runs were made, in cells of up to 68 atoms. The k-meshes have 16 to 36 points.", "The magnons are from linear spin-wave theory without anisotropy.", "Without a U, this fit gave KCuF₃ five times its measured temperature, so with spins on Cu its temperatures may be far too high.", "The Curie–Weiss temperature is much rougher than an ordering temperature, and can have the wrong sign where couplings compete.", "A coupling's neighbours are the number of such pairs that an atom of its first site has, on average.", "With the same couplings, quantum spins S would have mean-field and Curie–Weiss temperatures (S + 1)/S times as large as these classical ones.", "With a U the couplings and magnons may still be too strong. Classical spins order too low, which can hide that in the temperature.", "The remaining notes are on the crystal's structure and ground state.", "In our tests on ten oxides and oxychlorides of divalent Cu, the gap in r²SCAN with a U missed measured ones by 0.4 eV on average, and was from 1.0 too narrow to 0.4 too wide.", "r²SCAN+U can choose the wrong magnetic order, or give one to a crystal that really has none."], "caution": "The crystal's structure or ground state is in some doubt; see the notes after the results.", "structure": {"cell": {"a": 4.451, "b": 7.018, "c": 9.128, "beta": 90.72}, "sites": [["Cu", "2a", 0, 0, 0], ["Sc", "4e", 0.0052, 0.0935, 0.6604], ["B", "4e", 0.4644, 0.2266, 0.4245], ["B", "4e", 0.4694, 0.5959, 0.3308], ["O", "4e", 0.2087, 0.0897, 0.1719], ["O", "4e", 0.2222, 0.1048, 0.4644], ["O", "4e", 0.3205, 0.0939, 0.8604], ["O", "4e", 0.3337, 0.6546, 0.1899], ["O", "4e", 0.3524, 0.7269, 0.4436]], "relaxed_in": "r²SCAN+U (U = 3 eV on Cu)", "starting_structure": "a calculated one from the Open Quantum Materials Database"}, "values": {"neel_temperature_K": 1.0, "mean_field_temperature_K": 1.7, "curie_weiss_temperature_K": 0.82, "model_keeps_the_order": true, "magnon_bandwidth_meV": 1.6, "fastest_magnon_speed_km_per_s": 0.28, "slowest_magnon_speed_km_per_s": 0.12, "mean_spins_with_what_they_induce_μB": {"Cu": 1.0}, "chief_couplings": [{"pair": "Cu–Cu", "distance_Å": 4.45, "neighbours": 2, "spins": "parallel", "J_meV": 0.17}, {"pair": "Cu–Cu", "distance_Å": 5.76, "neighbours": 4, "spins": "opposed", "J_meV": -0.02}, {"pair": "Cu–Cu", "distance_Å": 7.02, "neighbours": 2, "spins": "parallel", "J_meV": 0.0}, {"pair": "Cu–Cu", "distance_Å": 7.24, "neighbours": 4, "spins": "opposed", "J_meV": -0.01}, {"pair": "Cu–Cu", "distance_Å": 8.31, "neighbours": 2, "spins": "parallel", "J_meV": 0.0}]}, "ground_state": {"method": "r²SCAN+U", "program": "dft", "energy_above_hull_meV_per_atom": 10, "magnetic_order": "antiferromagnetic", "kind_of_order_is_decided_in_this_method": false}, "notes_on_the_results": {"notes": ["They are fitted to E = −Σ J e·e over pairs of unit vectors, so a positive J favours parallel spins. There are 5 couplings, out to 8.3 Å, which take in those of longer bonds. The fit has no separate term for one bond within that reach. The fit misses the energies by 0.00 meV per spin, where those energies span 0.41 meV per spin.", "All of one atom's couplings add up to: Cu +0.45 meV. In such a sum each counts as positive where it favours this order. In the model, parallel spins lie 0.12 meV per spin above this order, with the structure held.", "In the model this order is stable against every small turn, so no spiral, canting or other order lies lower.", "The remaining notes are on the crystal's structure and ground state.", "The magnetic order is undecided, since the lowest states are too close to rank with confidence.", "The gap depends on the order: in r²SCAN+U and on the same k-points, another state, with a net moment of 1.0 μB per formula unit, has a gap that is 0.07 eV narrower."]}, "run_times": {"this_property": ["r²SCAN+U single point, 13 runs (spin-polarised): from 9 s (34 atoms, 36 k-points) to 37 s (68 atoms, 24 k-points) on 16 vCPUs (AMD EPYC), summing to 5.7 min.", "UppASD, classical Heisenberg Monte Carlo temperature scan with the model's ground state and spin waves (2 spins and 14 couplings per cell, supercells of some thousands of spins): 12 s on 16 vCPUs (Intel Xeon).", "Together these used 95 vCPU-minutes."]}}